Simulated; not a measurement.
{"title": "HCl breaking the Ge–Ge dimer bond of (*Ge)₂(*GeH)GeCl, on Ge(100)-(2×1), with one H on each dimer atom", "sort": "cleavage of a dimer bond", "process": "chemical etching, by neutral molecules or atoms in a vacuum, with no ions, light or solvent", "equation": "(*Ge)₂(*GeH)GeCl + HCl(g) → (*Ge)₂GeCl₂ + *GeH₂", "notation": "A star marks an atom that is bound to the rest of the solid, a dot a dangling bond, and (g) one molecule or atom in the gas.", "surface": "Ge(100)-(2×1), with one H on each dimer atom. On the reacting Ge atom, Cl took the place of H.", "molecules": ["HCl, hydrogen chloride"], "series": [{"series": "A molecule breaks one of a surface atom's bonds (the proton's relay: none; the surface: Ge(100)-(2×1), with one H on each dimer atom; the site: 1; the bond: to *GeH (a dimer bond); the atom's end groups: Cl; the atom's bonds to the solid: 3)", "what_changes": "the etchant", "here": "HCl"}, {"series": "A molecule breaks one of a surface atom's bonds (the etchant: HCl; the proton's relay: none; the surface: Ge(100)-(2×1), with one H on each dimer atom; the site: 1; the atom's end groups: Cl; the atom's bonds to the solid: 3; the kind of bond: one to the solid)", "what_changes": "the bond", "here": "to *GeH (a dimer bond)"}, {"series": "A molecule breaks one of a surface atom's bonds (the etchant: HCl; the proton's relay: none; the surface: Ge(100)-(2×1), with one H on each dimer atom; the site: 1; the bond: to *GeH (a dimer bond); the atom's bonds to the solid: 3)", "what_changes": "the atom's end groups", "here": "Cl"}, {"series": "A molecule breaks one of a surface atom's bonds (the etchant: HCl; the proton's relay: none; the atom's end groups: Cl; the atom's bonds to the solid: 3; the kind of bond: one to the solid)", "what_changes": "the surface and its site, and where an atom has unlike bonds the one that breaks", "here": "Ge(100)-(2×1), with one H on each dimer atom; site 1; (*Ge)₂(*GeH)GeCl; bond to *GeH (a dimer bond)"}, {"series": "A molecule breaks one of a surface atom's bonds (the etchant: HCl; the proton's relay: none; the surface: Ge(100)-(2×1), with one H on each dimer atom; the site: 1; the atom's end groups at first: Cl; the kind of bond: one to the solid; the earlier steps' gas: HCl)", "what_changes": "the number of earlier steps on that atom, and where an atom has unlike bonds the one that breaks", "here": "0, (*Ge)₂(*GeH)GeCl, bond to *GeH (a dimer bond)"}, {"series": "A molecule breaks one of a surface atom's bonds (the etchant: HX; the proton's relay: none; the surface: Ge(100)-(2×1), with one H on each dimer atom; the site: 1; the bond: to *GeH (a dimer bond); the atom's end groups: X; the atom's bonds to the solid: 3)", "what_changes": "the halogen X", "here": "Cl"}], "method": {"slab": "The slab was cut from the bulk crystal, with 7 atomic layers and an H-capped back. The lowest 2 layers and their H are held. For this record DFT relaxed all but the 32 held atoms of the slab's 80 (Ge₅₆H₂₃Cl), in a periodic cell of 11.31 by 11.31 Å at 90° (1.28 nm²) that is 27.5 Å high. The cell's sides and the held atoms' places were set beforehand, with our DFT code, another plane-wave PAW code.", "dft": "Plane-wave PAW DFT in VASP 6.6.1, with a cutoff of 500 eV, a 2×2 mesh of k-points shifted from Γ by 0.5 and 0.5 of a step, Gaussian smearing of 0.01 eV and a dipole correction. Each gas is one molecule in a box, at the same cutoff. The PAW datasets are VASP's Cl_h, Ge_GW, Ge_d and H_GW, whose projectors are applied in real space on slabs. Of an element's two, the one with the d shell as valence is for its atoms in the bonds that the search named, those that leave, those bound to N, O or F before the step, and a gas's. Structures were converged on r²SCAN+rVV10's own forces, to 0.045 eV/Å unless a doubt says otherwise, by our optimiser, in which a learned potential only chooses the next point. Each energy is then a single point from a fresh start, with its total moment held at a whole number. Where a closed shell on a slab had orbitals that polarise easily, or a narrow gap, a start with opposed moments was tried too, and a triplet if that won, if the gap was narrow or, in r²SCAN+rVV10, if one atom had filled and empty levels close together. A molecule with a small gap was tried at other total moments. Other methods began from r²SCAN+rVV10's moments, and on a slab kept an open shell's total. The lowest state is given, and that search can miss a lower one. The values in HSE06-D3(BJ), rev-vdW-DF2 and RPBE are such single points on r²SCAN+rVV10's structures, and not those methods' own minima or saddles. RPBE has no dispersion term, so can put a state that dispersion binds, as it does a large adsorbed molecule, far too high. Short launches in RPBE start each run, seed its spins, and print the charges of r²SCAN+rVV10's orbitals, which they then hold still. Their energies and forces, of which VASP can warn, aren't used. HSE06's exact exchange is on VASP's coarser grid (PRECFOCK = Fast), which by an estimate puts about 1% of such cases off by 0.02 to 0.05 eV, or over 10% of a small value.", "search": "Paths were searched with the potential PET-MAD (PET-MAD-S 1.6, learned from r²SCAN without spin), with D3(BJ) added. From 1 choice of reacting atoms it relaxed 98 poses with the bonds half made, tried to climb from 4 of them to saddles, and drove the bonds from 10 other starts, and found 10 paths, repeats included. 3 of the lowest paths were then tried in DFT. The record gives one that runs downhill from the gas if there is one, and otherwise the lowest, preferring those without side reactions. Each saddle has a negative curvature in DFT, and was followed down on both sides. A lower path, or another reaction altogether, may exist. Any barrier between the gas and the path's start wasn't searched for in DFT. Beside those counts, a second search from 23 new starts, with another learned potential, offered DFT two further paths. The path that is given came from it. The lowest product was also sought by a second search, from new starts.", "clusters": "A value “on a cluster” is the slab's in HSE06-D3(BJ), plus the named method's less HSE06-D3(BJ)'s on H14Cl2Ge9, which is cut from each structure around the reacting atoms, with H on its 12 cut bonds. A gas is its own cluster. Those runs are PySCF's, all-electron and scalar-relativistic (X2C), with density fitting and no counterpoise correction. The functionals are in x2c-TZVPPall with added diffuse functions, and the VV10 and rVV10 terms are evaluated on densities that were converged without them. Whatever the cluster leaves out, such as most of a molecule's binding by dispersion, stays the hybrid's. As a test of the cut, the change from r²SCAN+rVV10 to HSE06-D3(BJ) in the barrier differs by 0.00 eV between cluster and slab, or 0% of that value. In six steps of deposition, ωB97M-V's values on a cluster lay a mean 0.07 eV (6%) from its values on the whole slab in our DFT code, mostly binding more, and 0.19 eV (25%) for one adsorption.", "zero_point_terms": "They are harmonic, from the vibrations of 10 atoms at and around the reacting bonds, with all the others held. DFT's are from central differences of 0.03 Å, which soften the turning of an X–H, so that a free H₂'s or HF's reads up to about 200i cm⁻¹. "}, "known_errors": ["Where 17 saddles from the same search were set against experiments, mostly for small molecules on silicon and metals, r²SCAN+rVV10's energy from the gas was off by 0.38 eV on average (70% of their mean size), and too low in 16. Against seven measured activation energies of eliminations from silanes, halodisilanes and germanes in the gas, r²SCAN+rVV10 with zero-point terms was off by 0.18 eV on average (8%), and missed our mark on the changes between like reactions (0.28 eV off, or about 100% of their mean size). On those molecules ωB97M-V (7%) and CCSD(T) (5%) met our marks. The highest step of one atom's removal didn't predict the measured activation energies of eight whole etches of Si and SiO₂, and missed our mark. Three of those, all by halogens or their atoms, had a stage for which no path to a stable product was found, and the other five were off by 0.8 eV on average (about 80%). These checks, and any counts of repeated searches, are from calculations in our DFT code, another code. The quickest 26 of 28 steps that were searched afresh in both codes had the same sort of outcome, though in one a search found only a part of the path. Their r²SCAN+rVV10 barriers and other energies differed by a mean 0.018 eV (under 2%), and by at most 0.05 eV but for two reaction energies (0.13 and 0.28 eV), whose searches probably found different products. The other 2 weren't compared.", "In a random 44 steps with a whole barrier, a harder search from another seed moved that by a mean 0.04 eV (3%), and lowered no highest saddle by over 0.05 eV, but in two it found only a barrier 0.3 or 0.5 eV (5 or 48%) higher. Of eight with a partial or stray path, it lowered one by 1.05 eV (75% of those barriers' mean). Of 11 with no barrier, it gave a saddle in one. ", "Energies are electronic ones, extrapolated to no smearing, with no zero-point, thermal or entropy terms and no spin–orbit coupling. They hold for this slab and coverage, and the slab's size wasn't varied for this case."], "reacting_bonds": {"mechanism_searched": "The reacting Ge atom gains Cl, and the Ge atom from which it parts gains H.", "site_and_mechanism": "directly", "bonds_to_form": ["Ge49–Cl81", "Ge52–H82"], "bonds_to_break": ["Cl81–H82", "Ge49–Ge52"]}, "outcome": "One saddle was found on the path.", "values": [{"quantity": "barrier", "definition": "The energy of the saddle less that of the path's start.", "eV": {"r²SCAN+rVV10": 1.5, "HSE06-D3(BJ)": 1.63, "rev-vdW-DF2": 1.38, "RPBE": 1.68, "ωB97M-V on a cluster": 1.76}, "agreement": "The slab's 3 methods with dispersion span 0.25 eV, or 17% of r²SCAN+rVV10's value.", "zero_point_term_to_add_eV": {"r²SCAN+rVV10": -0.08}}, {"quantity": "saddle's energy from the gas", "definition": "The energy of the saddle less that of the reactants apart. It's negative where the saddle lies below the gas's level.", "eV": {"r²SCAN+rVV10": 1.22, "HSE06-D3(BJ)": 1.34, "rev-vdW-DF2": 1.09, "RPBE": 1.68, "ωB97M-V on a cluster": 1.52}, "agreement": "The slab's 3 methods with dispersion agree on the sign, and span 0.25 eV, or 20% of r²SCAN+rVV10's value. RPBE, without dispersion, has the same sign as r²SCAN+rVV10.", "zero_point_term_to_add_eV": {"r²SCAN+rVV10": -0.05}}, {"quantity": "reverse barrier", "definition": "The energy of the saddle less that of the path's end.", "eV": {"r²SCAN+rVV10": 1.33, "HSE06-D3(BJ)": 1.44, "rev-vdW-DF2": 1.17, "RPBE": 1.09, "ωB97M-V on a cluster": 1.64}, "agreement": "The slab's 3 methods with dispersion span 0.27 eV, or 20% of r²SCAN+rVV10's value.", "zero_point_term_to_add_eV": {"r²SCAN+rVV10": -0.09}}, {"quantity": "adsorption energy", "definition": "The energy of the path's start less that of the reactants apart. It's negative where the gas binds, before it reacts. Only places near the reacting sites were searched.", "eV": {"r²SCAN+rVV10": -0.27, "HSE06-D3(BJ)": -0.29, "rev-vdW-DF2": -0.28, "RPBE": 0.0, "ωB97M-V on a cluster": -0.24}, "agreement": "The slab's 3 methods with dispersion agree on the sign, and span 0.02 eV, or 7% of r²SCAN+rVV10's value.", "zero_point_term_to_add_eV": {"r²SCAN+rVV10": 0.04}}, {"quantity": "reaction energy", "definition": "The energy of the path's end less that of the reactants apart. It's negative where the step releases energy. The product is the minimum in which this path ends, and may not be the lowest.", "eV": {"r²SCAN+rVV10": -0.11, "HSE06-D3(BJ)": -0.09, "rev-vdW-DF2": -0.08, "RPBE": 0.59, "ωB97M-V on a cluster": -0.12}, "agreement": "The slab's 3 methods with dispersion agree on the sign, and span 0.03 eV, or 27% of r²SCAN+rVV10's value. RPBE, without dispersion, has the opposite sign to r²SCAN+rVV10.", "zero_point_term_to_add_eV": {"r²SCAN+rVV10": 0.05}}, {"quantity": "reaction energy to the lowest product found", "definition": "The same equation's energy, to the lowest product of a separate search over sites and conformers, which a learned potential proposed and DFT relaxed. No path to that product was calculated. This case's series take this value. Its route or site: directly. In it Ge49 is bonded to Cl81, Cl80, Ge42 and Ge41; Ge52 is bonded to H82, H75, Ge45 and Ge44; Cl81 is bonded to Ge49; H82 is bonded to Ge52.", "eV": {"r²SCAN+rVV10": -0.48, "HSE06-D3(BJ)": -0.48, "rev-vdW-DF2": -0.42, "RPBE": 0.26}, "agreement": "The slab's 3 methods with dispersion agree on the sign, and span 0.06 eV, or 12% of r²SCAN+rVV10's value. RPBE, without dispersion, has the opposite sign to r²SCAN+rVV10."}], "rate_constants": {"about": "log₁₀ of rates in s⁻¹ over one saddle at one site, by harmonic transition-state theory. Each takes its method's energies, and r²SCAN+rVV10's quantum vibrations of the atoms that the zero-point terms cover, with those under 50 cm⁻¹ raised to that. The spread is that of the methods with dispersion. It isn't the whole error, since tunnelling, other paths, anharmonic motion and the other atoms' entropy are left out. None is given where a barrier is too low for the theory, or from a molecule that the method binds by under 3kT. They haven't been checked against measurements, and aren't rates of growth or etching.", "tables": [{"of": "From the gas over the saddle. It's for a free site and an ideal gas at 1 Torr, and holds while adsorbed molecules mostly desorb again. None is given where they would mostly fill the site.", "rates": [{"celsius": 25, "log10_per_second": {"r²SCAN+rVV10": -16.9, "HSE06-D3(BJ)": -19.0, "rev-vdW-DF2": -14.7, "RPBE": -24.6, "ωB97M-V on a cluster": -22.0}, "spread_in_decades": 7.3}, {"celsius": 250, "log10_per_second": {"r²SCAN+rVV10": -8.3, "HSE06-D3(BJ)": -9.5, "rev-vdW-DF2": -7.1, "RPBE": -12.7, "ωB97M-V on a cluster": -11.2}, "spread_in_decades": 4.1}, {"celsius": 600, "log10_per_second": {"r²SCAN+rVV10": -3.6, "HSE06-D3(BJ)": -4.3, "rev-vdW-DF2": -2.9, "RPBE": -6.2, "ωB97M-V on a cluster": -5.3}, "spread_in_decades": 2.4}]}, {"of": "From the path's start over the saddle. The molecule can desorb instead, so this doesn't rank gases by how readily they react.", "rates": [{"celsius": 25, "log10_per_second": {"r²SCAN+rVV10": -11.7, "HSE06-D3(BJ)": -14.0, "rev-vdW-DF2": -9.6, "RPBE": null, "ωB97M-V on a cluster": -16.1}, "spread_in_decades": 6.5}, {"celsius": 250, "log10_per_second": {"r²SCAN+rVV10": -1.4, "HSE06-D3(BJ)": -2.7, "rev-vdW-DF2": -0.2, "RPBE": null, "ωB97M-V on a cluster": -3.9}, "spread_in_decades": 3.7}, {"celsius": 600, "log10_per_second": {"r²SCAN+rVV10": 4.1, "HSE06-D3(BJ)": 3.3, "rev-vdW-DF2": 4.8, "RPBE": null, "ωB97M-V on a cluster": null}}]}, {"of": "Backwards from the path's end over the saddle.", "rates": [{"celsius": 25, "log10_per_second": {"r²SCAN+rVV10": -8.2, "HSE06-D3(BJ)": -10.1, "rev-vdW-DF2": -5.5, "RPBE": -4.1, "ωB97M-V on a cluster": -13.5}, "spread_in_decades": 8.0}, {"celsius": 250, "log10_per_second": {"r²SCAN+rVV10": 0.9, "HSE06-D3(BJ)": -0.1, "rev-vdW-DF2": 2.5, "RPBE": 3.3, "ωB97M-V on a cluster": -2.1}, "spread_in_decades": 4.6}, {"celsius": 600, "log10_per_second": {"r²SCAN+rVV10": 5.9, "HSE06-D3(BJ)": 5.3, "rev-vdW-DF2": 6.8, "RPBE": 7.3, "ωB97M-V on a cluster": 4.1}, "spread_in_decades": 2.7}]}]}, "states": {"about": "All of these are r²SCAN+rVV10's, unless a key names another method. An atom's number is its place in the cell, and a bonded neighbour is any atom within about 1.3 times the sum of the covalent radii, which at a saddle can be a mere contact. Energies count from the surface before the step, with any arriving gas far away. An imaginary wavenumber is from DFT's curvature along a direction that the optimiser's model gave, so its size is roughly a lower limit. Stiff vibrations are the harmonic ones above 1300 cm⁻¹, of the atoms around the reacting bonds alone. A slab's gap and edges are those of the whole thin slab at its k-points, surface states and underside included, so they aren't the material's own. Those points omit Γ, so they can overstate even the slab's gap, and serve only to compare states. Where a molecule has no bound empty level, its LUMO is a state of its box. The dipole is the whole cell's, and is positive where its positive end is on top. Bader's charges are left out where their basins were doubtful, and on a slab with covalent bonds between like atoms, where their signs can mislead. Hirshfeld's are on another scale, and are usually several times smaller. ", "in_order": [{"state": "the surface before the step", "is": "a minimum", "lengths_Å": {"Ge49–Ge52": 2.51}, "stiff_vibrations_per_cm": [2065], "bonded_neighbours_Å": {"Ge49": "Cl80 2.19, Ge42 2.45, Ge41 2.45, Ge52 2.51", "Ge52": "H75 1.54, Ge45 2.45, Ge44 2.45, Ge49 2.51"}, "hirshfeld_charges_e": {"Ge49": 0.1, "Ge52": 0.06}, "gap_eV": {"r²SCAN+rVV10": 1.39, "HSE06-D3(BJ)": 1.75}, "band_edges_from_the_vacuum_eV": {"r²SCAN+rVV10": {"highest_filled": -5.23, "lowest_empty": -3.83}, "HSE06-D3(BJ)": {"highest_filled": -5.42, "lowest_empty": -3.67}}, "dipole_e_Å": -0.24}, {"state": "the arriving gas", "is": "a molecule of HCl", "lengths_Å": {"Cl81–H82": 1.28}, "stiff_vibrations_per_cm": [2979], "bonded_neighbours_Å": {"Cl81": "H82 1.28", "H82": "Cl81 1.28"}, "hirshfeld_charges_e": {"Cl81": -0.11, "H82": 0.11}, "homo_lumo_gap_eV": {"r²SCAN+rVV10": 7.79, "HSE06-D3(BJ)": 8.3}}, {"state": "the path's start", "is": "a minimum", "energy_eV": -0.27, "lengths_Å": {"Ge49–Cl81": 4.19, "Ge52–H82": 3.72, "Cl81–H82": 1.3, "Ge49–Ge52": 2.51}, "stiff_vibrations_per_cm": [2085, 2642], "bonded_neighbours_Å": {"Ge49": "Cl80 2.23, Ge42 2.45, Ge41 2.45, Ge52 2.51", "Ge52": "H75 1.53, Ge45 2.45, Ge44 2.45, Ge49 2.51", "Cl81": "H82 1.30", "H82": "Cl81 1.30"}, "hirshfeld_charges_e": {"Ge49": 0.1, "Ge52": 0.06, "Cl81": -0.1, "H82": 0.06}, "gap_eV": {"r²SCAN+rVV10": 1.39, "HSE06-D3(BJ)": 1.75}, "dipole_e_Å": -0.35}, {"state": "the saddle", "is": "a saddle", "energy_eV": 1.22, "lengths_Å": {"Ge49–Cl81": 3.23, "Ge52–H82": 1.79, "Cl81–H82": 1.92, "Ge49–Ge52": 3.12}, "angles_deg": {"H82–Cl81–Ge49": 29, "Ge52–Ge49–Cl81": 60, "Cl81–H82–Ge52": 117, "Ge49–Ge52–H82": 30}, "imaginary_wavenumber_per_cm": 686, "stiff_vibrations_per_cm": [2096], "bonded_neighbours_Å": {"Ge49": "H82 1.82, Cl80 2.17, Ge42 2.44, Ge41 2.45", "Ge52": "H75 1.53, H82 1.79, Ge45 2.44, Ge44 2.45", "Cl81": "none", "H82": "Ge52 1.79, Ge49 1.82"}, "hirshfeld_charges_e": {"Ge49": 0.18, "Ge52": 0.14, "Cl81": -0.27, "H82": -0.04}, "gap_eV": {"r²SCAN+rVV10": 1.12, "HSE06-D3(BJ)": 1.52}, "dipole_e_Å": -0.6}, {"state": "the path's end", "is": "a minimum", "energy_eV": -0.11, "lengths_Å": {"Ge49–Cl81": 2.2, "Ge52–H82": 1.54, "Cl81–H82": 2.57, "Ge49–Ge52": 3.72}, "stiff_vibrations_per_cm": [2026, 2105], "bonded_neighbours_Å": {"Ge49": "Cl81 2.20, Cl80 2.20, Ge42 2.47, Ge41 2.48", "Ge52": "H75 1.53, H82 1.54, Ge44 2.41, Ge45 2.41", "Cl81": "Ge49 2.20", "H82": "Ge52 1.54"}, "hirshfeld_charges_e": {"Ge49": 0.2, "Ge52": 0.1, "Cl81": -0.15, "H82": -0.09}, "gap_eV": {"r²SCAN+rVV10": 1.45, "HSE06-D3(BJ)": 1.81}, "dipole_e_Å": -0.33}]}, "structures": {"about": "Positions in Å of the reacting groups and the atoms that hold them, with the vacuum along +z. The minima and saddles are r²SCAN+rVV10's. The slab is periodic in its plane, so two bonded atoms may be printed a cell apart.", "the path's start": "Ge41 4.29 4.14 14.03; Ge42 7.17 7.02 13.99; Ge44 6.99 1.49 14.05; Ge45 9.82 4.33 14.02; Ge49 6.21 5.12 15.20; Ge52 7.98 3.34 15.30; H75 8.36 3.03 16.75; Cl80 5.66 5.83 17.24; Cl81 5.75 2.59 18.51; H82 5.69 3.85 18.18", "the saddle": "Ge41 4.23 4.11 14.04; Ge42 7.21 7.06 13.94; Ge44 6.96 1.45 14.09; Ge45 9.85 4.36 13.99; Ge49 5.96 5.39 15.20; Ge52 8.17 3.19 15.32; H75 8.71 2.82 16.71; Cl80 5.22 6.47 16.93; Cl81 5.73 2.98 17.34; H82 6.73 3.98 16.05", "the path's end": "Ge41 4.29 4.14 14.07; Ge42 7.17 7.04 14.07; Ge44 7.01 1.37 13.96; Ge45 9.93 4.31 13.97; Ge49 5.70 5.63 15.47; Ge52 8.30 3.00 15.19; H75 8.64 2.65 16.64; Cl80 4.21 7.05 16.24; Cl81 6.38 5.03 17.47; H82 7.20 4.07 15.22"}, "run_times": ["search for the step's paths with the learned potential PET-MAD and D3(BJ) (82 atoms): 1,987 s on 16 vCPUs (Intel Xeon).", "starts for a second search with the learned potential PET-MAD and D3(BJ) (82 atoms): 467 s on 8 vCPUs (AMD EPYC).", "searches for saddles and their ends with a learned potential, and not DFT (82 atoms): 50 s on one shared H100.", "single points on a second search's paths with the learned potential PET-MAD and D3(BJ) (82 atoms): 37 s on 4 vCPUs (Intel Xeon).", "search for the lowest product with the learned potential PET-MAD and D3(BJ) (82 atoms): 241 s on 16 vCPUs (AMD EPYC).", "first guesses at the step's saddles with the learned potential PET-MAD and D3(BJ) (82 atoms): 355 s on 16 vCPUs (AMD EPYC).", "relaxations with a learned potential, and not DFT (82 atoms): 28 s on one shared H100.", "checks of the proposed structures with the learned potential PET-MAD and D3(BJ) (82 atoms): 15 s on 8 vCPUs (Intel Xeon).", "single points of a molecule or a capped cluster in HSE06-D3(BJ), ωB97M-V, r²SCAN+rVV10, in a triple-zeta basis, in PySCF (23 atoms): 377 s on 16 vCPUs (Intel Xeon).", "single points of a molecule or a capped cluster in HSE06-D3(BJ), ωB97M-V, r²SCAN+rVV10, in a triple-zeta basis, in PySCF (2 atoms): 6 s on 8 vCPUs (AMD EPYC).", "single points of a molecule or a capped cluster in HSE06-D3(BJ), ωB97M-V, r²SCAN+rVV10, in a triple-zeta basis, in PySCF, 3 runs (25 atoms): 306 to 389 s each on 32 vCPUs (AMD EPYC, Intel Xeon)."]}